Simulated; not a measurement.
{"formula": "MgPa4O10", "space_group": "I4/m", "property": "phonon spectrum", "method": {"name": "harmonic phonons by finite displacements in r²SCAN", "program": "The DFT code for the forces and phonopy 4.13 for the interpolation, with our own scripts for the force constants and sums", "known_error": "In our tests on crystals that r²SCAN makes magnetic metals, the highest optical frequency at Γ, without any longitudinal shift, was typically 4% from the measured one and at worst 19% (12 crystals), but it gave a stable ferromagnet (hcp Co) a large imaginary mode in two programs."}, "notes": ["The force constants are from frozen waves at 4 distinct wavevectors, on a superlattice that is at least 10 Å across.", "The electrons are smeared by 0.15 eV, which weakens any anomaly that comes from the Fermi surface.", "The sums over the modes are given whether or not the crystal survives to each temperature, and leave out anharmonicity, thermal expansion, the electrons' part and the spins' part.", "The k-points can move a metal's low modes far: in our tests a denser mesh raised one by half in one metal, and made a large imaginary one real in another.", "The spectrum is that of this magnetic state, and weak moments that the real metal lacks could hide an instability.", "An instability that the Fermi surface causes between the calculated wavevectors could be missed, as could a weak one to a uniform strain.", "The Debye temperature is that of a Debye spectrum with the same mean frequency, and can lie far from the usual one, which rests on the sound waves.", "The dispersion's lines are in the reciprocal axes of the conventional cell, and run from Γ up to the wave that doubles the primitive cell. A point with * is interpolated, which is least sure for the lowest branches, and can make a real mode imaginary.", "Wavevectors q are in the reciprocal axes of the conventional cell. After ≡ comes the shortest equivalent one.", "The vibrations are calculated without spin–orbit coupling, which can shift them with such heavy atoms.", "The remaining notes are on the crystal's structure and ground state.", "Few compounds of Pa have been made, so a missing competing phase is likelier than usual.", "A partly filled 5f shell has several states in r²SCAN, and a calculation can end in one that is up to 0.1 eV per atom above the lowest, with another gap and another ranking of the magnetic orders.", "r²SCAN can give a metal moments that are too large, or that the real one lacks, and can choose the wrong order."], "caution": "Some of these results are doubtful; see the notes after them.", "structure": {"cell": {"a": 8.488, "c": 5.362}, "sites": [["Mg", "2a", 0, 0, 0], ["Pa", "8h", 0.2046, 0.3982, 0], ["O", "4d", 0, 0.5, 0.25], ["O", "16i", 0.1002, 0.2019, 0.2517]], "relaxed_in": "r²SCAN", "starting_structure": "a calculated one from the Alexandria database"}, "values": {"has_imaginary_modes": false, "highest_frequency_cm-1": 532, "optical_frequencies_at_gamma_cm-1": [91, 103, 107, 107, 110, 112, 129, 129, 159, 162, 162, 183, 206, 208, 208, 241, 258, 269, 269, 273, 284, 289, 289, 303, 365, 365, 373, 412, 412, 419, 425, 428, 454, 454, 464, 469, 472, 472, 499, 502, 510, 510], "frequencies_at_zone_boundary_cm-1": {"q = (1/2, 1/2, 0)": [49, 69, 70, 87, 88, 103, 104, 110, 112, 133, 142, 147, 150, 151, 167, 203, 206, 211, 217, 233, 260, 276, 288, 289, 302, 308, 335, 362, 365, 387, 396, 398, 418, 419, 435, 439, 444, 445, 472, 477, 479, 482, 492, 502, 532], "q = (0, 0, 1) ≡ (1, 0, 0)": [75, 75, 78, 98, 102, 102, 108, 109, 111, 111, 123, 169, 170, 173, 173, 181, 200, 200, 231, 267, 271, 271, 292, 292, 292, 298, 316, 326, 326, 350, 430, 435, 435, 443, 443, 444, 454, 454, 464, 464, 474, 483, 488, 488, 495], "q = (1/2, 0, 1/2)": [76, 89, 90, 95, 99, 103, 111, 113, 126, 142, 145, 159, 161, 177, 177, 198, 216, 253, 263, 279, 290, 319, 326, 354, 358, 372, 376, 376, 380, 380, 382, 395, 396, 404, 411, 417, 428, 437, 438, 445, 469, 470, 471, 498, 499]}, "dispersion_cm-1": {"(ζ, 0, 0)": {"ζ = 0": [0, 0, 0, 91, 103, 107, 107, 110, 112, 129, 129, 159, 162, 162, 183, 206, 208, 208, 241, 258, 269, 269, 273, 284, 289, 289, 303, 365, 365, 373, 412, 412, 419, 425, 428, 455, 455, 465, 469, 473, 473, 499, 502, 510, 510], "ζ = 1/2*": [43, 55, 83, 95, 98, 101, 107, 112, 112, 114, 131, 140, 161, 162, 185, 199, 204, 212, 230, 240, 259, 271, 282, 289, 291, 311, 324, 343, 370, 378, 385, 413, 420, 434, 442, 444, 453, 464, 465, 469, 472, 481, 495, 503, 520], "ζ = 1": [75, 75, 78, 98, 102, 102, 108, 109, 111, 111, 123, 169, 170, 173, 173, 181, 200, 200, 231, 267, 271, 271, 292, 292, 292, 298, 316, 326, 326, 350, 430, 435, 435, 443, 443, 444, 454, 454, 464, 464, 474, 483, 488, 488, 495]}, "(ζ, ζ, 0)": {"ζ = 0": [0, 0, 0, 91, 103, 107, 107, 110, 112, 129, 129, 159, 162, 162, 183, 206, 208, 208, 241, 258, 269, 269, 273, 284, 289, 289, 303, 365, 365, 373, 412, 412, 419, 425, 428, 455, 455, 465, 469, 473, 473, 499, 502, 510, 510], "ζ = 1/4*": [28, 43, 77, 78, 98, 105, 108, 108, 109, 112, 138, 150, 159, 160, 181, 202, 206, 213, 237, 240, 247, 264, 291, 293, 302, 314, 328, 333, 356, 378, 390, 418, 427, 433, 443, 449, 450, 453, 464, 469, 478, 479, 494, 510, 526], "ζ = 1/2": [49, 69, 70, 87, 88, 103, 104, 110, 112, 133, 142, 147, 150, 151, 167, 203, 206, 211, 217, 233, 260, 276, 288, 289, 302, 308, 335, 362, 365, 387, 396, 398, 418, 419, 435, 439, 444, 445, 472, 477, 479, 482, 492, 502, 532]}, "(0, 0, ζ)": {"ζ = 0": [0, 0, 0, 91, 103, 107, 107, 110, 112, 129, 129, 159, 162, 162, 183, 206, 208, 208, 241, 258, 269, 269, 273, 284, 289, 289, 303, 365, 365, 373, 412, 412, 419, 425, 428, 455, 455, 465, 469, 473, 473, 499, 502, 510, 510], "ζ = 1/2*": [70, 70, 97, 97, 102, 103, 115, 115, 115, 131, 163, 164, 168, 168, 177, 212, 250, 251, 251, 270, 270, 302, 339, 339, 362, 370, 371, 371, 373, 378, 384, 394, 406, 406, 423, 423, 424, 442, 461, 462, 462, 476, 476, 477, 481], "ζ = 1": [75, 75, 78, 98, 102, 102, 108, 109, 111, 111, 123, 169, 170, 173, 173, 181, 200, 200, 231, 267, 271, 271, 292, 292, 292, 298, 316, 326, 326, 350, 430, 435, 435, 443, 443, 444, 454, 454, 464, 464, 474, 483, 488, 488, 495]}}, "density_of_states": {"bin_width_cm-1": 40, "percent_of_modes": [0, 3, 16, 8, 8, 5, 6, 8, 7, 8, 11, 14, 5, 1]}, "mean_frequency_cm-1": 288, "mean_frequency_by_element_cm-1": {"Mg": 140, "Pa": 140, "O": 363}, "debye_temperature_of_the_mean_frequency_K": 553, "widest_gap_cm-1": 0, "zero_point_energy_meV_per_atom": 53.6, "vibrational_free_energy_meV_per_atom": {"50 K": 53, "100 K": 51, "200 K": 40, "298 K": 21, "600 K": -78, "1000 K": -266}, "vibrational_entropy_J_per_K_mol_atoms": {"50 K": 1.7, "100 K": 6.1, "200 K": 15.3, "298 K": 23.0, "600 K": 38.7, "1000 K": 51.1}, "isochoric_heat_capacity_J_per_K_mol_atoms": {"50 K": 3.8, "100 K": 9.4, "200 K": 17.3, "298 K": 20.8, "600 K": 23.8, "1000 K": 24.5}, "isochoric_specific_heat_at_298_K_J_per_g_K": 0.281, "mean_on_site_force_constant_N_per_m": {"Mg": 38, "Pa": 320, "O": 134}, "rms_displacement_along_one_axis_at_298_K_Å": {"Mg": 0.152, "Pa": 0.055, "O": 0.085}, "rms_displacement_along_one_axis_at_0_K_Å": {"Mg": 0.077, "Pa": 0.025, "O": 0.058}, "rms_displacement_by_axis_at_298_K_Å": {"Mg": {"c": 0.148, "perpendicular to c": 0.155}, "Pa": {"c": 0.055, "perpendicular to c": 0.055}, "O": {"c": 0.085, "perpendicular to c": 0.086}}}, "ground_state": {"method": "r²SCAN", "program": "dft", "energy_above_hull_meV_per_atom": 0, "magnetic_order": "ferromagnetic"}, "notes_on_the_results": {"notes": ["The zone's boundary is listed only where a wave doubles the cell. The softest mode there has 81% of its kinetic energy on Pa and 19% on O, and moves the atoms mostly along c. O moves furthest.", "The spectrum has no gap wider than 6 cm⁻¹.", "It's calculated as a metal, without LO–TO splitting, so if the real crystal has a gap, the top of each band of modes may be too low.", "The forces are those of its calculated ferromagnetic order at 0 K.", "The remaining notes are on the crystal's structure and ground state.", "The ground state's moments on protactinium are the spins alone, without the orbital moments that spin–orbit coupling brings. The real moments on protactinium, and their order, may be quite different, or they may vanish.", "The ground state's Fermi level lies about 0.4 eV above a gap of about 3.4 eV, with 2 electrons between them for every 15 atoms. r²SCAN puts the filled 5f levels of protactinium too high and the empty ones too low, which can close a gap, and then makes its magnetic order unreliable. Such salts are usually insulators, so the real crystal may well have a gap.", "Spin–orbit coupling takes the ground state's density of states at the Fermi level from 0.40 to 0.61 per eV per atom. So large a change may come from a sharp peak, and is then unreliable.", "Spin–orbit coupling takes the ground state's largest spin moment from 0.38 to 0.24 μB."]}, "run_times": {"this_property": ["r²SCAN single point, 59 runs (spin-polarised): from 34 s (15 atoms, 256 k-points) to 14 min (30 atoms, 128 k-points) on 16 vCPUs, summing to 5.1 h.", "phonopy, phonon spectrum and thermal properties from given force constants (15 atoms): 2 s on 4 vCPUs (AMD EPYC).", "phonopy, phonon density of states from given force constants (15 atoms): 2 s on 4 vCPUs (AMD EPYC).", "phonopy, phonon dispersion from given force constants (15 atoms): 1 s on 4 vCPUs (AMD EPYC).", "Together these used 81 vCPU-hours."]}}